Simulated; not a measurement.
{"title": "Selective deposition: MoO₂Cl₂ [dichlorodioxomolybdenum] on a layer of the inhibitor PhPO₃H₂ [phenylphosphonic acid] on amorphous Al₂O₃ with 7.2 OH per nm²", "layer": {"each_molecule_binds_by": "PhPO₃H₂ + OH* → PC₆H₆O₃* + H₂O", "molecules_in_the_full_cell": 4, "molecules_per_nm2": 3.6, "note": "The layer is taken as given here, whether or not it would form and last at a process's temperature. Its groups differ in their H atoms, and by their shortest bonds the cell has 2 PC₆H₆O₃ and 2 PC₆H₅O₃."}, "notation": "A star marks what is bound to the surface, and an inhibitor's group is written as its formula in square brackets.", "series": [{"series": "Selective deposition: MoO₂Cl₂ [dichlorodioxomolybdenum] on a layer of PhPO₃H₂ [phenylphosphonic acid] on each surface", "what_changes": "the surface"}, {"series": "Selective deposition: each precursor on a layer of PhPO₃H₂ [phenylphosphonic acid] on amorphous Al₂O₃ with 7.2 OH per nm²", "what_changes": "the precursor"}, {"series": "Selective deposition: MoO₂Cl₂ [dichlorodioxomolybdenum] on a layer of each inhibitor on amorphous Al₂O₃ with 7.2 OH per nm²", "what_changes": "the inhibitor"}], "method": {"slab": "The slab was cut from a glass that the learned potential PET-MAD-S 1.6 quenched from the melt, and that r²SCAN+rVV10 relaxed to zero stress. Its lower part is held, and carries three split water molecules. That potential placed the water, and annealed the slab, and r²SCAN+rVV10 then chose among several forms. Learned potentials proposed the layer's packing. For this record DFT relaxed all but the 52 held atoms of the slab's 167 (Al₃₆P₄C₂₄H₃₄O₆₉), in a periodic cell of 10.36 by 10.70 Å at 90° (1.11 nm²) that is 32.5 Å high. Those atoms and that height are the full layer's.", "dft": "Plane-wave PAW DFT, with a cutoff of 540 eV (around which the plane waves fade out), the Γ point alone, Gaussian smearing of 0.01 eV and a dipole correction. Each gas is one molecule in a box, at the same cutoff. Structures were converged on r²SCAN+rVV10's own forces, to 0.05 eV/Å, or at worst 0.1, unless a doubt says otherwise, by our optimiser, in which a learned potential only chooses the next point. Each energy is then a single point with a search for lower electronic states, magnetic ones included. The values in HSE06-D3(BJ), optB88-vdW, rev-vdW-DF2 and ωB97M-V are such single points on r²SCAN+rVV10's structures, and not those methods' own minima or saddles.", "search": "The structures were proposed by the potential PET-MAD (PET-MAD-S 1.6, learned from r²SCAN without spin), with D3(BJ) added. For binding, the whole precursor was dropped on the layer from up to 32 starts, and the lowest were briefly annealed with the layer. A reaction's own start counts as bound too, unless the potential's way in to it has a hump that would hinder it. A lower start behind such a hump is noted, or listed as a reaction if it binds by over 1.8 eV. Each search's energies count from the lowest, in DFT, of a few forms of the layer alone, among them any lower one that it had itself made. These reactions were searched, unless a note says otherwise: up to three sorts with the face itself, at the roomiest places that the layer leaves, and the likeliest of a few sorts of attack on the inhibitor. For each, the precursor was lowered into the layer from up to 32 starts, held with its bonds half made, and annealed. The lowest structures were climbed to saddles, or scanned along those bonds. Where the top was low, the precursor was also drawn back out by stages, to look for a higher point on its way in. DFT then converged the best path's top and its products, but didn't follow the path between them. A saddle has a negative curvature in DFT along the reacting bonds, and may have soft unstable motions besides. Where none was reached, the top is a structure that springs held, without the springs' energy, which can lie above or below the true saddle. Where the way in has a top too, the values are for the one whose free energy at 500 K is estimated to be higher, and each rate takes whichever is higher by its own method and temperature. A second learned potential also annealed some of the best structures, and its structure is used where DFT found that clearly lower. A lower pose or path, or another reaction altogether, may exist.", "warnings": "The optimiser's points go through the program's interface for dynamics, which can warn of a trajectory's energy whenever the search jumps to an unrelated structure. A real change of electronic state at a given structure shows against its single point, and is then listed as a doubt.", "states": "All of these are r²SCAN+rVV10's, unless a key names another method. An atom's number is its place in the cell, and a bonded neighbour is any atom within about 1.3 times the sum of the covalent radii, which at a saddle can be a mere contact. Energies count from the surface before the step, with any arriving gas far away. A slab's gap and edges are those of the whole thin slab at its k-points, surface states and underside included, so they aren't the material's own. The dipole is the whole cell's, and is positive where its positive end is on top. The room above a site is the mean distance to the inhibitors' nearest heavy atom from points 1.5, 3 and 4.5 Å above it, each counted up to 6 Å. Positions are those of the precursor and the atoms that hold it, with the vacuum along +z.", "rates": "Rates are by transition-state theory, from each named method's energies on r²SCAN+rVV10's structures, with a value for each temperature. The spread is the range of the methods' logarithms. rev-vdW-DF2 and optB88-vdW are close kin, so their agreement shows little. Gases are ideal, with their translation, rigid rotation, symmetry number and spin. Calculated vibrations are r²SCAN+rVV10's harmonic ones, of the whole molecule and of the surface's light atoms that it engages. A small imaginary one counts as real, and any under 50 cm⁻¹ is raised to that. Estimated vibrations come from a rule of ours, which turns a gas's rigid motions into soft vibrations and is fitted to calculated ones, so their prefactors are only typical ones. On 919 calculated states, most of them outside that fit, it misses the free energy's thermal part by 12% on average (about 13-fold in a rate at 280 °C), and by far more with bulky ligands, so it's shifted to match a like calculated state where there is one. Every site is taken to cover 0.2 nm², to match the calculated one, to ignore its neighbours and to trap each molecule that strikes it while it's empty. Desorption follows from that by detailed balance. “At once” marks a constant over kT/h, about 10¹³ s⁻¹, where this theory fails and no spread is given. A reaction's rate is how fast an unreacted site is converted for good, if that were its only reaction. A product can fall back until its by-product leaves, or until a further step uses it up, which is assumed to take a second. Only the time that a site spends unreacted is counted, so a rate can exceed that step's. The rate includes the wait for a molecule, so it can't exceed the collisions, and methods that all reach that limit may still differ on the barrier. Tunnelling, other conformers and a weakly bound molecule's free gliding are left out, so the spread isn't the whole error. These are single steps on an ideal face, and not rates of growth."}, "known_errors": ["This method's transition states missed our check against measurements: r²SCAN+rVV10 put 18 of 19, mostly of small molecules on silicon and metals, lower against the gas than experiments do, and was off by 0.38 eV on average (76% of their mean size, or 3.7 decades in a rate at 250 °C), and rev-vdW-DF2 by 0.30 eV (59%). A second check judged r²SCAN+rVV10's mean errors by pass marks that we fixed beforehand. Its measurements are mostly of small molecules, and its desorptions mostly of weakly bound ones, near 200 K. The 55 free-energy barriers to desorption from metals were 22% off, mostly too high, which passes, but is no better than guessing one value for all (rev-vdW-DF2 was 30% off, mostly too low, and misses). Without Au and Ag r²SCAN+rVV10's error is 32%, which would miss. The 31 on bare oxides and graphite were 18% off, which passes (rev-vdW-DF2 was 29% off, and misses). The 20 prefactors of desorption were 1.5 decades off, mostly too high, which only just passes, but is no better than guessing one value for all. The 16 free-energy barriers to a first reaction on metals were 26% off, mostly too low, which misses (rev-vdW-DF2 was 26% off, mostly too low, and misses). The 14 free-energy barriers to a layer's decomposition on metals were 51% off, mostly too high, which misses, and is no better than guessing one value for all (rev-vdW-DF2 was 50% off, and misses). The worst was four times too high, in a perfect layer that left its fragments no free site, and 3 more layers gave no value. The 10 chances that a precursor reacts at a collision were 4.2 decades off, too high in 8, which misses, and is no better than guessing one value for all (rev-vdW-DF2 was 4.0 decades off, too high in 8, and misses). About half of those references are our estimates from the dose that saturates a face, whereas the calculation is for its best site. The 12 chances that H₂ or CH₄ reacts at a collision with a metal were 1.6 decades off, too high in 12, which passes (rev-vdW-DF2 was 1.0 decades off, too high in 10, and passes). The 43 full layers' densities were 27% off, which misses. On metals the outcome was right for 42 of 43 molecules that react on heating, and 18 of 27 that leave whole, which misses. Another 5 of its slowest cases hadn't ended. No rate was checked for a precursor of Mo, Ru or Hf, on a native oxide, or for any precursor on a layer.", "The layer is one packing in a small periodic cell, on an ideal slab, and a missing molecule repeats in every cell. A real layer has a range of gaps, and boundaries and dirt, and can spread aside to make room. A co-reactant can also change it, as by hydrolysing a silane's remaining ligands. So these numbers don't say whether a real film grows. No barrier in a layer has been checked against a measurement.", "Forty cases on layers were searched again, from another seed and with twice the effort. In r²SCAN+rVV10, 76 bound states moved by 0.06 eV on average (5% of the binding), and three were lower by 0.2 to 0.9 eV. 126 reactions' tops moved by 0.15 eV (13% of their mean distance from the gas's level): 12 were lower by 0.2 to 1.3 eV, and 14 higher by 0.2 to 1.0. So the fastest rate at 250 °C moved over a hundredfold on 17 of 75 faces. Both searches share their potentials and their rules for sites, and can miss the same path.", "Outside the rates, energies are electronic ones, extrapolated to no smearing, with no zero-point, thermal or entropy terms and no spin–orbit coupling. They hold for this slab and coverage, and the slab's size wasn't varied for this case.", "These are calculated steps on ideal slabs, and no forecast of whether or where a film grows, even where the methods agree. A rule that we built on such steps called 22 of 50 published cases of selective deposition rightly (44%), where always saying “no selectivity” gets 25.", "The Al₂O₃ slab isn't in its lowest form. The values here count from the slab as it was prepared, unless they say otherwise."], "doubts": ["This is one patch of 1.1 nm² of one glass, whose sites differ from each other and from other patches'."], "on_the_full_layer": {"the_layer_alone": {"room_above_the_roomiest_site_Å": 2.3, "gap_eV": {"r²SCAN+rVV10": 4.05, "HSE06-D3(BJ)": 5.2}, "band_edges_from_the_vacuum_eV": {"r²SCAN+rVV10": {"highest_filled": -5.58, "lowest_empty": -1.54}, "HSE06-D3(BJ)": {"highest_filled": -6.37, "lowest_empty": -1.17}}, "dipole_e_Å": 0.19}, "binding": {"value": {"quantity": "adsorption energy of the whole precursor, which is negative where it binds", "eV": {"r²SCAN+rVV10": -0.48, "HSE06-D3(BJ)": -0.6, "optB88-vdW": -0.54, "rev-vdW-DF2": -0.3, "ωB97M-V": -0.53}, "agreement": "The slab's 5 methods with dispersion agree on the sign, and span 0.30 eV, or 62% of r²SCAN+rVV10's value."}, "held_by": "hydrogen bonding of its O to the face's H", "shortest_distances_Å": {"its O to the face's H": 2.23}, "height_of_its_Mo_above_the_undisturbed_layer's_highest_heavy_atom_Å": -1.4, "bader_charge_of_the_bound_molecule_e": -0.04}, "reactions": [{"sort": "exchange of its Cl with the face's O–H", "equation": "O–H* + MoO₂Cl₂ → O–MoO₂Cl* + HCl"}, {"sort": "an attack at the inhibitor's own O–H", "equation": "[C₆H₅O₃P]H* + MoO₂Cl₂ → [C₆H₅O₃P]MoOCl₂(OH)*", "outcome": "Its products didn't keep their bonds as DFT relaxed them."}], "rates": {"celsius": [250, 400, 550], "gas_pressure_Pa": 10, "log10_collisions_with_a_site_per_second": [4.2, 4.2, 4.1], "the_whole_molecule": {"vibrations": "estimated", "entropy_of_adsorption_J_per_mol_K_at_400_C_and_1_bar": -163, "desorption": {"log10_rate_constant_per_second": {"r²SCAN+rVV10": ["at once", "at once", "at once"], "rev-vdW-DF2": ["at once", "at once", "at once"], "optB88-vdW": [12.6, "at once", "at once"], "HSE06-D3(BJ)": [12.1, 13.1, "at once"], "ωB97M-V": [12.6, "at once", "at once"]}}, "log10_share_of_sites_taken_if_it_did_not_react": {"r²SCAN+rVV10": [-9.0, -9.8, -10.2], "rev-vdW-DF2": [-10.7, -11.1, -11.4], "optB88-vdW": [-8.4, -9.3, -9.9], "HSE06-D3(BJ)": [-7.8, -8.9, -9.5], "ωB97M-V": [-8.4, -9.4, -9.9], "spread": [2.9, 2.2, 1.9]}}, "reactions": [{"equation": "O–H* + MoO₂Cl₂ → O–MoO₂Cl* + HCl"}]}}, "on_the_layer_with_one_molecule_missing": {"doubts": ["Some of these results are doubtful; see the notes after them."], "the_layer_alone": {"room_above_the_roomiest_site_Å": 3.1, "gap_eV": {"r²SCAN+rVV10": 4.6, "HSE06-D3(BJ)": 5.44}, "band_edges_from_the_vacuum_eV": {"r²SCAN+rVV10": {"highest_filled": -6.22, "lowest_empty": -1.62}, "HSE06-D3(BJ)": {"highest_filled": -6.74, "lowest_empty": -1.3}}, "dipole_e_Å": 0.1}, "binding": {"value": {"quantity": "adsorption energy of the whole precursor, which is negative where it binds", "eV": {"r²SCAN+rVV10": -1.15, "HSE06-D3(BJ)": -1.3, "optB88-vdW": -1.15, "rev-vdW-DF2": -0.87, "ωB97M-V": -1.28}, "agreement": "The slab's 5 methods with dispersion agree on the sign, and span 0.43 eV, or 37% of r²SCAN+rVV10's value."}, "held_by": "bonding of its Mo to an inhibitor's O and hydrogen bonding of its Cl to the face's H", "shortest_distances_Å": {"its Cl to the face's H": 2.52, "its Mo to an inhibitor's O": 2.09}, "height_of_its_Mo_above_the_undisturbed_layer's_highest_heavy_atom_Å": -1.5, "bader_charge_of_the_bound_molecule_e": -0.17}, "reactions": [{"sort": "exchange of its Cl with the face's O–H", "equation": "O–H* + MoO₂Cl₂ → O–MoO₂Cl* + HCl", "outcome": "DFT converged a saddle, which in the learned potential leads from the whole precursor to the products. On the way in between the inhibitors, the potential found no hump that lay above both its own top of the reaction and a level 1.1 eV under the gas.", "values": [{"quantity": "energy of the saddle, from the layer and the gas apart", "eV": {"r²SCAN+rVV10": -0.51, "HSE06-D3(BJ)": -0.61, "optB88-vdW": -0.51, "rev-vdW-DF2": -0.25, "ωB97M-V": -0.55}, "agreement": "The slab's 5 methods with dispersion agree on the sign, and span 0.36 eV, or 71% of r²SCAN+rVV10's value."}, {"quantity": "barrier, from the bound precursor to the saddle", "eV": {"r²SCAN+rVV10": 0.65, "HSE06-D3(BJ)": 0.69, "optB88-vdW": 0.64, "rev-vdW-DF2": 0.61, "ωB97M-V": 0.73}, "agreement": "The slab's 5 methods with dispersion span 0.12 eV, or 18% of r²SCAN+rVV10's value."}, {"quantity": "reaction energy with all the products on the surface, from the layer and the gas apart", "eV": {"r²SCAN+rVV10": -1.17, "HSE06-D3(BJ)": -1.29, "optB88-vdW": -1.16, "rev-vdW-DF2": -0.88, "ωB97M-V": -1.24}, "agreement": "The slab's 5 methods with dispersion agree on the sign, and span 0.41 eV, or 35% of r²SCAN+rVV10's value."}, {"quantity": "reaction energy with its last product in the gas, from the layer and the gas apart", "eV": {"r²SCAN+rVV10": -0.91, "HSE06-D3(BJ)": -1.09, "optB88-vdW": -0.89, "rev-vdW-DF2": -0.68, "ωB97M-V": -1.08}, "agreement": "The slab's 5 methods with dispersion agree on the sign, and span 0.41 eV, or 45% of r²SCAN+rVV10's value."}], "notes": ["HSE06-D3(BJ)'s values are less sure, since the program warned of the products on the surface (dispersion reference change)."], "states": [{"state": "the reaction's top", "energy_eV": -0.51, "lengths_Å": {"H103–Cl158": 1.54, "Mo154–O101": 2.17, "O69–H103": 1.24, "H102–O69": 1.02, "Mo154–Cl158": 2.82, "O101–H102": 1.59}, "height_of_its_Mo_above_the_undisturbed_layer's_highest_heavy_atom_Å": -2.1, "bonded_neighbours_Å": {"O69": "H102 1.02, H103 1.24, Al68 1.91, Al79 2.02", "O101": "H116 1.03, Al74 1.87, Mo154 2.17", "H102": "O69 1.02", "H103": "O69 1.24, Cl158 1.54", "Mo154": "O155 1.67, O156 1.68, O140 2.15, O101 2.17, Cl157 2.31, Cl158 2.82", "Cl158": "H103 1.54, Mo154 2.82"}, "bader_charges_e": {"O69": -1.45, "O101": -1.4, "H102": 0.65, "H103": 0.53, "Mo154": 2.62, "Cl158": -0.6}, "gap_eV": {"r²SCAN+rVV10": 2.81, "HSE06-D3(BJ)": 3.61}, "dipole_e_Å": -0.36}, {"state": "the products on the surface", "energy_eV": -1.17, "lengths_Å": {"H103–Cl158": 1.33, "Mo154–O101": 2.04, "O69–H103": 3.54, "H102–O69": 0.97, "Mo154–Cl158": 4.08, "O101–H102": 1.8}, "height_of_its_Mo_above_the_undisturbed_layer's_highest_heavy_atom_Å": -2.2, "bonded_neighbours_Å": {"O69": "H102 0.97, Al68 1.81, Al79 1.88", "O101": "H116 1.08, Al74 1.85, Mo154 2.04", "H102": "O69 0.97", "H103": "Cl158 1.33", "Mo154": "O155 1.68, O156 1.71, O101 2.04, O140 2.23, O122 2.36, Cl157 2.30", "Cl158": "H103 1.33"}, "bader_charges_e": {"O69": -1.52, "O101": -1.37, "H102": 0.63, "H103": 0.41, "Mo154": 2.67, "Cl158": -0.44}, "gap_eV": {"r²SCAN+rVV10": 2.65, "HSE06-D3(BJ)": 3.44}, "dipole_e_Å": -0.07}, {"state": "the surface without what leaves", "energy_eV": -0.91, "lengths_Å": {"Mo154–O101": 2.06, "H102–O69": 0.98, "O101–H102": 1.76}, "height_of_its_Mo_above_the_undisturbed_layer's_highest_heavy_atom_Å": -2.2, "bonded_neighbours_Å": {"O69": "H102 0.98, Al68 1.82, Al79 1.88", "O101": "H116 1.06, Al74 1.85, Mo154 2.06", "H102": "O69 0.98", "Mo154": "O156 1.68, O155 1.69, O101 2.06, O140 2.24, O122 2.43, Cl157 2.31"}, "bader_charges_e": {"O69": -1.52, "O101": -1.38, "H102": 0.64, "Mo154": 2.65}, "gap_eV": {"r²SCAN+rVV10": 2.9, "HSE06-D3(BJ)": 3.71}, "dipole_e_Å": -0.16}], "positions_Å": {"the reaction's top": "Al68 3.69 2.45 14.02; O69 2.91 3.52 15.39; Al74 -0.60 2.57 15.91; Al79 2.59 5.00 14.04; O101 0.97 2.76 16.90; H102 2.09 3.15 15.86; H103 3.19 4.27 16.35; H116 1.37 1.81 17.02; O140 -0.10 5.05 17.60; Mo154 1.08 3.74 18.84; O155 -0.13 2.90 19.64; O156 2.45 2.81 19.14; Cl157 1.37 5.44 20.36; Cl158 2.98 5.30 17.46"}}, {"sort": "an attack at the inhibitor's own O–H", "equation": "[C₆H₅O₃P]H* + MoO₂Cl₂ → [C₆H₅O₃P]MoO₂Cl* + HCl"}], "rates": {"celsius": [250, 400, 550], "gas_pressure_Pa": 10, "log10_collisions_with_a_site_per_second": [4.2, 4.2, 4.1], "the_whole_molecule": {"vibrations": "estimated", "entropy_of_adsorption_J_per_mol_K_at_400_C_and_1_bar": -194, "desorption": {"log10_prefactor_per_second_at_400_C": 18.1, "arrhenius_activation_energy_eV_at_400_C": {"r²SCAN+rVV10": 1.17, "rev-vdW-DF2": 0.88, "optB88-vdW": 1.16, "HSE06-D3(BJ)": 1.31, "ωB97M-V": 1.29}, "log10_rate_constant_per_second": {"r²SCAN+rVV10": [6.8, 9.3, 10.9], "rev-vdW-DF2": [9.6, 11.5, 12.7], "optB88-vdW": [6.9, 9.4, 10.9], "HSE06-D3(BJ)": [5.4, 8.2, 10.0], "ωB97M-V": [5.6, 8.4, 10.1], "spread": [4.2, 3.3, 2.7]}}, "log10_share_of_sites_taken_if_it_did_not_react": {"r²SCAN+rVV10": [-2.6, -5.2, -6.8], "rev-vdW-DF2": [-5.3, -7.3, -8.5], "optB88-vdW": [-2.6, -5.2, -6.8], "HSE06-D3(BJ)": [-1.2, -4.1, -5.9], "ωB97M-V": [-1.4, -4.2, -6.0], "spread": [4.1, 3.2, 2.6]}}, "reactions": [{"equation": "O–H* + MoO₂Cl₂ → O–MoO₂Cl* + HCl", "vibrations": "calculated and estimated", "over_its_transition_state_from_the_bound_molecule": {"log10_prefactor_per_second_at_400_C": 13.2, "arrhenius_activation_energy_eV_at_400_C": {"r²SCAN+rVV10": 0.65, "rev-vdW-DF2": 0.62, "optB88-vdW": 0.65, "HSE06-D3(BJ)": 0.7, "ωB97M-V": 0.73}, "log10_rate_constant_per_second": {"r²SCAN+rVV10": [7.0, 8.3, 9.2], "rev-vdW-DF2": [7.3, 8.6, 9.5], "optB88-vdW": [7.0, 8.4, 9.3], "HSE06-D3(BJ)": [6.5, 8.0, 9.0], "ωB97M-V": [6.2, 7.7, 8.8], "spread": [1.1, 0.9, 0.7]}}, "log10_reverse_rate_constant_per_second": {"r²SCAN+rVV10": [6.3, 7.9, 8.8], "rev-vdW-DF2": [6.7, 8.2, 9.1], "optB88-vdW": [6.5, 8.0, 9.0], "HSE06-D3(BJ)": [6.2, 7.8, 8.8], "ωB97M-V": [6.1, 7.7, 8.7], "spread": [0.6, 0.5, 0.4]}, "desorption_of_its_by_product": "at once", "log10_chance_that_a_colliding_molecule_reacts_before_it_leaves": {"r²SCAN+rVV10": [-0.2, -1.0, -1.7], "rev-vdW-DF2": [-2.3, -2.9, -3.2], "optB88-vdW": [-0.2, -1.0, -1.7], "HSE06-D3(BJ)": [0.0, -0.4, -1.1], "ωB97M-V": [-0.1, -0.7, -1.4], "spread": [2.3, 2.5, 2.1]}, "log10_rate_per_site_per_second_if_it_were_the_only_reaction": {"r²SCAN+rVV10": [4.0, 3.1, 2.4], "rev-vdW-DF2": [1.9, 1.3, 0.9], "optB88-vdW": [4.0, 3.1, 2.4], "HSE06-D3(BJ)": [4.2, 3.7, 3.0], "ωB97M-V": [4.1, 3.4, 2.7], "spread": [2.3, 2.4, 2.1]}}, {"equation": "[C₆H₅O₃P]H* + MoO₂Cl₂ → [C₆H₅O₃P]MoO₂Cl* + HCl, where the inhibitor's group is in square brackets", "vibrations": "estimated", "over_its_transition_state_from_the_bound_molecule": {"log10_prefactor_per_second_at_400_C": 13.2, "log10_rate_constant_per_second": {"r²SCAN+rVV10": [1.0, 3.7, 5.5], "rev-vdW-DF2": [1.3, 4.0, 5.7], "optB88-vdW": [0.6, 3.4, 5.2], "HSE06-D3(BJ)": [0.0, 2.9, 4.8], "ωB97M-V": [0.1, 3.0, 4.9], "spread": [1.3, 1.1, 0.9]}}, "log10_rate_per_site_per_second_if_it_were_the_only_reaction": {"r²SCAN+rVV10": [-1.5, -1.4, -1.3], "rev-vdW-DF2": [-4.0, -3.3, -2.9], "optB88-vdW": [-2.0, -1.8, -1.6], "HSE06-D3(BJ)": [-1.2, -1.1, -1.1], "ωB97M-V": [-1.3, -1.2, -1.1], "spread": [2.8, 2.2, 1.8]}}]}, "notes_on_the_results": {"doubts": ["D3's coefficients for Mo switch near these structures, by a step of about 0.12 eV for each such atom, so HSE06-D3(BJ)'s values are less sure."]}}, "run_times": ["annealing of the layer with the learned potential PET-MAD and D3(BJ), 2 runs (153 to 167 atoms): 435 to 504 s each on 16 vCPUs (Intel Xeon).", "search for the precursor's poses on the layer with the learned potential PET-MAD and D3(BJ), 2 runs (158 to 172 atoms): 1,100 to 1,240 s each on 16 vCPUs (AMD EPYC).", "search for the precursor's reaction in the layer with the learned potential PET-MAD and D3(BJ), 4 runs (158 to 172 atoms): 2,981 to 4,083 s each on 16 vCPUs (AMD EPYC, Intel Xeon).", "r²SCAN+rVV10 relaxation of a molecule in the DFT code, with the learned potential PET-MAD choosing the steps, 2 runs (2 to 5 atoms): 15 to 22 s each on 8 vCPUs (AMD EPYC).", "r²SCAN+rVV10 single point of a molecule in the DFT code, with a search for lower electronic states, 2 runs (2 to 5 atoms): 16 to 33 s each on 8 vCPUs (AMD EPYC).", "r²SCAN+rVV10 relaxation, with the learned potential PET-MAD choosing the steps, 15 runs (153 to 172 atoms): 27 to 145 s each on 16 vCPUs (AMD EPYC, Intel Xeon).", "anneals by molecular dynamics, and relaxations with a learned potential, and not DFT, 7 runs (158 to 172 atoms): 122 to 183 s each on one shared H100.", "r²SCAN+rVV10 single point, with a search for lower electronic states, 15 runs (153 to 172 atoms): 57 to 360 s each on 16 vCPUs (AMD EPYC, Intel Xeon).", "r²SCAN+rVV10 search for a saddle in the DFT code, with the learned potential PET-MAD choosing the steps, 4 runs (158 to 172 atoms): 81 to 1,354 s each on 16 vCPUs (AMD EPYC, Intel Xeon).", "rev-vdW-DF2 single point, with a search for lower electronic states, 2 runs (153 to 167 atoms): 78 to 87 s each on 16 vCPUs (AMD EPYC).", "optB88-vdW single point, with a search for lower electronic states, 2 runs (153 to 167 atoms): 76 s each on 16 vCPUs (AMD EPYC).", "HSE06-D3(BJ) single point, with a search for lower electronic states, 2 runs (153 to 167 atoms): 137 to 259 s each on 16 vCPUs (AMD EPYC, Intel Xeon).", "ωB97M-V single point, with a search for lower electronic states, 2 runs (153 to 167 atoms): 806 to 1,220 s each on 16 vCPUs (Intel Xeon).", "rev-vdW-DF2 single point of a molecule in the DFT code, with a search for lower electronic states, 2 runs (2 to 5 atoms): 15 to 16 s each on 8 vCPUs (AMD EPYC).", "optB88-vdW single point of a molecule in the DFT code, with a search for lower electronic states, 2 runs (2 to 5 atoms): 11 to 15 s each on 8 vCPUs (AMD EPYC).", "HSE06-D3(BJ) single point of a molecule in the DFT code, with a search for lower electronic states, 2 runs (2 to 5 atoms): 14 to 23 s each on 8 vCPUs (AMD EPYC).", "ωB97M-V single point of a molecule in the DFT code, with a search for lower electronic states, 2 runs (2 to 5 atoms): 35 to 38 s each on 8 vCPUs (AMD EPYC).", "rev-vdW-DF2 single points on 6 structures in the DFT code, with a search for lower electronic states (172 atoms): 438 s on 16 vCPUs (Intel Xeon).", "optB88-vdW single points on 6 structures in the DFT code, with a search for lower electronic states (172 atoms): 737 s on 16 vCPUs (Intel Xeon).", "HSE06-D3(BJ) single points on 6 structures in the DFT code, with a search for lower electronic states (172 atoms): 1,411 s on 16 vCPUs (AMD EPYC).", "ωB97M-V single points on 6 structures in the DFT code, with a search for lower electronic states (172 atoms): 5,920 s on 16 vCPUs (AMD EPYC).", "r²SCAN+rVV10 force constants by finite differences in the DFT code, 4 runs (153 to 172 atoms): 129 to 968 s each on 16 vCPUs (AMD EPYC, Intel Xeon).", "r²SCAN+rVV10 force constants by finite differences in the DFT code (5 atoms): 143 s on 8 vCPUs (AMD EPYC).", "rev-vdW-DF2 single points on 7 structures in the DFT code, with a search for lower electronic states (158 atoms): 444 s on 16 vCPUs (Intel Xeon).", "optB88-vdW single points on 7 structures in the DFT code, with a search for lower electronic states (158 atoms): 984 s on 16 vCPUs (Intel Xeon).", "HSE06-D3(BJ) single points on 7 structures in the DFT code, with a search for lower electronic states (158 atoms): 2,760 s on 16 vCPUs (Intel Xeon).", "ωB97M-V single points on 7 structures in the DFT code, with a search for lower electronic states (158 atoms): 15,024 s on 16 vCPUs (Intel Xeon)."]}